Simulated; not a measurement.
{"formula": "VZnSn4", "space_group": "P4/mcc", "property": "magnetic moments under pressure", "method": {"name": "r²SCAN, from cells of slightly less and more volume with the shape and atoms relaxed, at 0 K", "program": "dft", "known_error": "In our tests of r²SCAN on three strongly magnetic metals, the net moment's fall with pressure was within 12% of the measured one in two of them, but three times too small in YFe₂, and in 29 crystals whose d ln m/d ln V was 1 or more, another meta-GGA found no magnetic order in half, and typically differed by a factor of two in the rest."}, "notes": ["The values leave out spin–orbit coupling.", "The remaining notes are on the crystal's structure and ground state.", "r²SCAN puts grey tin, the reference for Sn, about 0.1 eV per atom too far below white tin, the metal (against the real difference in Mehl et al., arXiv:2010.07168). So a metal's formation energy can be about 0.1 eV too high for each Sn atom, as our fit to measured intermetallics also finds, with a wide scatter. That changes its energy above the hull only where elemental Sn is a competing phase."], "caution": "Some of these results are doubtful; see the notes after them.", "values": {"log_moment_slope_with_log_volume": 3.43, "hydrostatic_bulk_modulus_GPa": 60.8}, "structure": {"cell": {"a": 6.863, "c": 5.559}, "sites": [["V", "2a", 0, 0, 0.25], ["Zn", "2c", 0.5, 0.5, 0.25], ["Sn", "8m", 0.1391, 0.3305, 0]], "relaxed_in": "r²SCAN", "starting_structure": "a calculated one from the Alexandria database"}, "ground_state": {"method": "r²SCAN", "program": "dft", "energy_above_hull_meV_per_atom": 149, "magnetic_order": "antiferromagnetic"}, "notes_on_the_results": {"notes": ["With 2% less and more volume (steps of 0.02 in ln V), and the shape and atoms relaxed, in the same magnetic order, the pressure changes by +1.28 and −1.16 GPa, which is a bulk modulus of 60.8 GPa. Each 1% of volume changes a by 0.36% and c by 0.29%.", "The integral of the spin density's size, which is 0.38 μB per atom, changes by −7.37% when squeezed and by +6.36% when stretched, so d ln m/d ln V is 3.43.", "In this method a strain lowers the structure's energy, so it is mechanically unstable, and these results are for it with its symmetry kept.", "The remaining notes are on the crystal's structure and ground state.", "Only some starts reach its moments, and DFT often gives such a metal moments that the real one lacks, so this one's may not be real."]}, "run_times": {"this_property": ["r²SCAN relaxation in a fixed cell, 7 runs (12 atoms, 350 k-points, spin-polarised): from 31 s (1 step) to 1.8 min (4 steps) on 16 vCPUs (Intel Xeon), summing to 7.0 min."]}}